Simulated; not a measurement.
{"formula": "Pr7C3Br10", "space_group": "P-1", "property": "electric field gradients and quadrupole couplings", "method": {"name": "r²SCAN+rVV10", "program": "our DFT code", "known_error": "In our tests on 74 crystals, 83 quadrupole couplings of various elements lay typically 10% from the measured ones, and within 25% four times in five, though small ones can be far off."}, "notes": ["The gradients are for atoms at rest. Vzz is the tensor's principal value of largest size. A coupling is the size of eQVzz/h, for the isotope's tabulated quadrupole moment Q (Stone, IAEA, INDC(NDS)-0833, 2021). A site's number counts its element's sites in the structure's order.", "At C1, C2 and C3, a coarser mesh of k-points may change the gradient by up to a quarter, or by 0.04 × 10²¹ V/m² where it is small.", "In our tests on five metals of lanthanides with 4f in the core, each relaxed in both codes, our DFT code's and VASP's gradients at atoms other than the lanthanide and Pt differed by up to a quarter, and small ones and their asymmetries by more.", "Any hyperfine field from the 4f moments of Pr is left out.", "The remaining notes are on the crystal's structure and ground state.", "Pr is calculated as trivalent, with its 4f electrons held in the core, so their moment and levels are left out. Its PAW file is pslibrary's, regenerated with an added f projector that was set by agreement with VASP."], "caution": "Some of these results are doubtful; see the notes after them.", "values": {"sites": {"Pr1": {"Vzz_1e21_V_per_m2": null}, "Pr2": {"Vzz_1e21_V_per_m2": null}, "Pr3": {"Vzz_1e21_V_per_m2": null}, "Pr4": {"Vzz_1e21_V_per_m2": null}, "Pr5": {"Vzz_1e21_V_per_m2": null}, "Pr6": {"Vzz_1e21_V_per_m2": null}, "Pr7": {"Vzz_1e21_V_per_m2": null}, "C1": {"Vzz_1e21_V_per_m2": -2.73, "asymmetry": 0.08}, "C2": {"Vzz_1e21_V_per_m2": -2.75, "asymmetry": 0.17}, "C3": {"Vzz_1e21_V_per_m2": -2.7, "asymmetry": 0.08}, "Br1": {"Vzz_1e21_V_per_m2": -10.0, "asymmetry": 0.65, "Vzz_axis": "at 89° to its shortest bond (to Pr)", "isotope": "79Br", "quadrupole_coupling_size_MHz": 74.8, "highest_NQR_line_MHz": 40.0}, "Br2": {"Vzz_1e21_V_per_m2": -3.37, "asymmetry": 0.94, "Vzz_axis": "at 45° to its shortest bond (to Pr)", "isotope": "79Br", "quadrupole_coupling_size_MHz": 25.2, "highest_NQR_line_MHz": 14.3}, "Br3": {"Vzz_1e21_V_per_m2": 7.55, "asymmetry": 0.24, "Vzz_axis": "towards a neighbouring Pr", "isotope": "79Br", "quadrupole_coupling_size_MHz": 56.4, "highest_NQR_line_MHz": 28.5}, "Br4": {"Vzz_1e21_V_per_m2": -11.7, "asymmetry": 0.79, "Vzz_axis": "at 88° to its shortest bond (to Pr)", "isotope": "79Br", "quadrupole_coupling_size_MHz": 87.4, "highest_NQR_line_MHz": 48.0}, "Br5": {"Vzz_1e21_V_per_m2": -2.71, "asymmetry": 0.88, "Vzz_axis": "at 46° to its shortest bond (to Pr)", "isotope": "79Br", "quadrupole_coupling_size_MHz": 20.3, "highest_NQR_line_MHz": 11.4}, "Br6": {"Vzz_1e21_V_per_m2": 3.25, "asymmetry": 0.47, "Vzz_axis": "at 35° to its shortest bond (to Pr)", "isotope": "79Br", "quadrupole_coupling_size_MHz": 24.3, "highest_NQR_line_MHz": 12.6}, "Br7": {"Vzz_1e21_V_per_m2": 9.51, "asymmetry": 0.98, "isotope": "79Br", "quadrupole_coupling_size_MHz": 71.0, "highest_NQR_line_MHz": 40.8}, "Br8": {"Vzz_1e21_V_per_m2": 2.97, "asymmetry": 0.2, "Vzz_axis": "at 42° to its shortest bond (to Pr)", "isotope": "79Br", "quadrupole_coupling_size_MHz": 22.2, "highest_NQR_line_MHz": 11.2}, "Br9": {"Vzz_1e21_V_per_m2": 2.45, "asymmetry": 0.22, "Vzz_axis": "along a", "isotope": "79Br", "quadrupole_coupling_size_MHz": 18.3, "highest_NQR_line_MHz": 9.23}, "Br10": {"Vzz_1e21_V_per_m2": -10.4, "asymmetry": 0.97, "Vzz_axis": "at 89° to its shortest bond (to Pr)", "isotope": "79Br", "quadrupole_coupling_size_MHz": 77.9, "highest_NQR_line_MHz": 44.6}}}, "structure": {"cell": {"a": 9.111, "b": 11.021, "c": 13.34, "alpha": 86.1, "beta": 71.99, "gamma": 66.66}, "sites": [["Pr", "2i", 0.0283, 0.4375, 0.1681], ["Pr", "2i", 0.0888, 0.2829, 0.424], ["Pr", "2i", 0.1846, 0.7915, 0.6854], ["Pr", "2i", 0.1862, 0.0466, 0.0789], ["Pr", "2i", 0.1926, 0.9149, 0.3669], ["Pr", "2i", 0.4292, 0.2578, 0.8962], ["Pr", "2i", 0.441, 0.1178, 0.1805], ["C", "2i", 0.1024, 0.2306, 0.2336], ["C", "2i", 0.1403, 0.1093, 0.2798], ["C", "2i", 0.4814, 0.0609, 0.9771], ["Br", "2i", 0.0211, 0.432, 0.6348], ["Br", "2i", 0.0564, 0.3074, 0.9632], ["Br", "2i", 0.1769, 0.0472, 0.5674], ["Br", "2i", 0.1832, 0.9206, 0.8775], ["Br", "2i", 0.2131, 0.7769, 0.1718], ["Br", "2i", 0.2806, 0.6475, 0.4805], ["Br", "2i", 0.3281, 0.5254, 0.774], ["Br", "2i", 0.3901, 0.3984, 0.0931], ["Br", "2i", 0.4398, 0.1367, 0.6985], ["Br", "2i", 0.4396, 0.2501, 0.3775]], "relaxed_in": "r²SCAN+rVV10", "starting_structure": "a calculated one from the Materials Project"}, "ground_state": {"method": "r²SCAN+rVV10", "program": "our DFT code", "energy_above_hull_meV_per_atom": 0, "magnetic_order_without_4f_moments": "none"}, "notes_on_the_results": {"notes": ["In 10²¹ V/m², Vzz comes out as −12.0 (asymmetry 0.49) at Pr1, −9.8 (asymmetry 0.52) at Pr2, −12.1 (asymmetry 0.23) at Pr3, +6.8 (asymmetry 0.92) at Pr4, −17.2 (asymmetry 0.28) at Pr5, −12.7 (asymmetry 0.56) at Pr6 and −6.91 (asymmetry 0.80) at Pr7. That isn't given as a value, since the 4f electrons are frozen as a round shell, which leaves out their own gradient.", "By Löwdin's projections, Br1's p orbital along the axis of Vzz holds 1.88 electrons, and the two across it 1.76 each on average; Br10's p orbital along the axis of Vzz holds 1.89 electrons, and the two across it 1.77 each on average; Br4's p orbital along the axis of Vzz holds 1.90 electrons, and the two across it 1.76 each on average. These counts move charge from anions to cations, so they compare only between sites with like neighbours, and to about 0.03 electron. In our tests an imbalance of under 0.2 electron followed the gradient poorly.", "Where the asymmetry is near 1, Vzz's sign and axis say little.", "The remaining notes are on the crystal's structure and ground state.", "The ground state's bands, in r²SCAN+rVV10, touch or overlap only slightly, and that functional can close a real gap."]}, "run_times": {"this_property": ["Our DFT code, r²SCAN+rVV10 single point with electric field gradients, 2 runs (40 atoms): 1.8 min (60 k-points) and 2.3 min (90 k-points) on 16 vCPUs (AMD EPYC).", "Our DFT code, r²SCAN+rVV10 single point (40 atoms, 90 k-points): 2.8 min on 16 vCPUs (AMD EPYC).", "Together these used 1.8 vCPU-hours."]}}